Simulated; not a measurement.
{"formula": "Zr4ZnC2Sb", "space_group": "P-6m2", "property": "Bader charges", "method": {"name": "r²SCAN, with Bader's analysis of the density", "program": "our DFT code", "known_error": "In our tests on over 100 crystals, our DFT code's and VASP's mean charges of an element differed by 0.01 e in the median, and by about 0.3 e at most, in perchlorates, where our DFT code's match a calculation with all the electrons."}, "notes": ["A Bader charge is not an oxidation state: in a salt it's usually smaller, and in an alloy it also counts how the atoms share the space.", "Our own script averages the atoms' charges, and gives any maximum of the density on a bond between two like atoms of a non-metal or metalloid to those atoms.", "Electrons between the atoms, as in an electride, count as an atom's unless the density has a maximum there.", "The values leave out spin–orbit coupling."], "structure": {"cell": {"a": 3.379, "c": 14.155}, "sites": [["Zr", "2g", 0, 0, 0.3358], ["Zr", "2h", "1/3", "2/3", 0.1592], ["Zn", "1a", 0, 0, 0], ["C", "2i", "2/3", "1/3", 0.2474], ["Sb", "1d", "1/3", "2/3", 0.5]], "relaxed_in": "r²SCAN", "starting_structure": "a calculated one from the Open Quantum Materials Database"}, "values": {"mean_charges_e": {"Zr": 1.63, "Zn": -1.08, "C": -2.2, "Sb": -1.03}, "mean_basin_volumes_Å3": {"Zr": 14.2, "Zn": 25.0, "C": 15.0, "Sb": 28.1}}, "ground_state": {"method": "r²SCAN", "program": "our DFT code", "energy_above_hull_meV_per_atom": 116, "magnetic_order": "none"}, "run_times": {"this_property": ["Our DFT code, r²SCAN single point with Bader charges (8 atoms, 900 k-points): 45 s on 4 vCPUs (Intel Xeon)."]}}